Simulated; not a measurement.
{"formula": "Pb2Sn3Se6", "space_group": "C2/m", "property": "relaxed structure and formation energy", "method": {"name": "r²SCAN+rVV10", "program": "dft"}, "notes": ["A learned potential took the relaxation's first steps, and DFT finished it. No distortion of lower symmetry was looked for, except any that an order of spins or orbitals brings, so the crystal may be unstable against one.", "The values with spin–orbit coupling rest on a further run, with no atom moved. All the others leave it out. In our tests on four compounds of Pb, formation energies lay 0.12 eV per atom below measured enthalpies on average without the coupling, and 0.03 below with it.", "The hull is built from a list of measured and predicted phases of these elements, in the same method. Most of those were relaxed by a learned potential and then loosely by DFT, which in a few left the potential's cell as it was.", "Without spin–orbit coupling, which lowers free atoms of Tl, Pb, Bi and Po, the cohesive energy is too high.", "A label such as Sn1 counts that element's sites, in the structure's order.", "The formation energy is relative to fcc Pb, grey Sn and trigonal Se.", "Our list of phases has no other structure of this formula, so none was compared."], "caution": "Some of these results are doubtful; see the notes after them.", "values": {"formation_energy_eV_per_atom": -0.47, "energy_above_hull_meV_per_atom": 68, "cohesive_energy_eV_per_atom": 3.45, "band_gap_eV": 0.0, "states_at_fermi_level_per_eV_per_atom": 0.15, "unenhanced_sommerfeld_coefficient_mJ_per_K2_per_mol_of_atoms": 0.35, "density_g_per_cm3": 6.48, "volume_Å3_per_atom": 29.01, "magnetic_order": "none", "formation_energy_with_spin_orbit_eV_per_atom": -0.432, "band_gap_with_spin_orbit_eV": 0.0, "states_at_fermi_level_with_spin_orbit_per_eV_per_atom": 0.15, "dimensions_of_bonding": 3, "is_polar": false, "nearest_neighbours_Å": {"Sn–Se": 2.75, "Pb–Se": 2.91}, "neighbours": {"Pb": "6 Se (2 at 2.91, 2 at 3.03 and 2 at 3.21 Å) [PbSe₆ octahedron, uneven bonds, angles 81 to 98°]", "Sn1": "6 Se (4 at 2.75 and 2 at 2.78 Å) [SnSe₆ octahedron]", "Sn2": "6 Se (2 at 2.86, 2 at 2.98 and 2 at 3.11 Å) [SnSe₆ octahedron, angles 81 to 97°]", "Se1": "3 Sn (1 at 2.78 and 2 at 3.11 Å) and 2 Pb at 2.91 Å", "Se2": "3 Sn (1 at 2.75, 1 at 2.86 and 1 at 2.98 Å) and 2 Pb at 3.03 and 3.21 Å"}, "lowest_mixture_of_other_formulas": [{"formula": "PbSe", "space_group": "Fm-3m", "share_of_atoms": 0.364, "formation_energy_eV_per_atom": -0.669, "structure_is_from": "the Materials Project"}, {"formula": "SnSe", "space_group": "Pnma", "share_of_atoms": 0.364, "formation_energy_eV_per_atom": -0.478, "structure_is_from": "the Materials Project"}, {"formula": "SnSe2", "space_group": "P-3m1", "share_of_atoms": 0.273, "formation_energy_eV_per_atom": -0.443, "structure_is_from": "the Materials Project"}], "energy_above_that_mixture_meV_per_atom": 68}, "structure": {"cell": {"a": 7.392, "b": 12.158, "c": 7.453, "beta": 107.66}, "sites": [["Pb", "4g", 0, 0.1684, 0], ["Sn", "2c", 0, 0, 0.5], ["Sn", "4h", 0, 0.3302, 0.5], ["Se", "4i", 0.2171, 0, 0.2531], ["Se", "8j", 0.2254, 0.1587, 0.7213]], "relaxed_in": "r²SCAN+rVV10", "before_relaxation": {"source": "a calculated one from the Alexandria database", "space_group": "C2/m", "cell": {"a": 7.505, "b": 12.367, "c": 7.535, "beta": 107.88}, "sites": [["Pb", "4g", 0, 0.1681, 0], ["Sn", "2c", 0, 0, 0.5], ["Sn", "4h", 0, 0.3292, 0.5], ["Se", "4i", 0.2151, 0, 0.2552], ["Se", "8j", 0.2248, 0.1602, 0.7213]]}}, "notes_on_the_results": {"notes": ["The states at the Fermi level are averaged over about 0.1 eV. Its bands overlap so little that this average may be what gives it most of them, so they and the Sommerfeld coefficient are only rough.", "Through its 6 Se, Pb shares edges with 3 Pb and 6 Sn, and corners with 6 Sn. Through its 6 Se, each Sn shares edges with 4 Pb and 6 Sn, and corners with 4 Pb.", "No moments survive from a start with parallel spins.", "It has no gap, as the valence and conduction bands overlap, by at least 0.18 eV.", "With spin–orbit coupling it has no gap, as the valence and conduction bands overlap by at least 0.17 eV. Without it there is none, as they overlap by at least 0.18 eV. The two overlaps come from different k-points, so a change in them needn't all be the coupling's.", "Its bands, in r²SCAN+rVV10, touch or overlap only slightly, and that functional can close a real gap."], "on_the_method": {"known_error": "On compounds with a large volume per atom in our tests, it missed measured formation enthalpies by 0.06 eV per atom and volumes by 1.7% on average. Its competing phases and elements may have used any of our builds. Put on one zero, their energies agreed within 0.13 meV per atom in nine of ten, but about one magnetic run in fifty ended in another state."}}, "run_times": {"relaxation_and_ground_state": ["The learned potential PET-MAD, first guess at the structure, which DFT may not use (11 atoms): 10 s on 4 vCPUs (AMD EPYC).", "r²SCAN+rVV10 single point, 2 runs (11 atoms): 7 s (96 k-points, light settings) and 10 s (30 k-points, spin-polarised) on 4 vCPUs (AMD EPYC).", "r²SCAN+rVV10 single point, 2 runs (11 atoms): 5 s (96 k-points, spin-polarised, light settings) and 7 s (288 k-points) on 16 vCPUs (AMD EPYC).", "r²SCAN+rVV10 relaxation, 2 runs (11 atoms): 11 s (135 k-points, 6 steps) and 16 s (63 k-points, 10 steps) on 16 vCPUs.", "r²SCAN+rVV10 single point with band energies, 3 runs (11 atoms, 160 k-points): from 7 s (bands at 54 k-points) to 33 s (bands at 241 k-points) on 16 vCPUs, summing to 58 s.", "r²SCAN+rVV10 single point with density of states (11 atoms, 63 k-points, 504-point k-mesh for the density of states): 26 s on 16 vCPUs (Intel Xeon).", "r²SCAN+rVV10+SOC single point with density of states (11 atoms, 63 k-points, 504-point k-mesh for the density of states): 5.4 min on 16 vCPUs (Intel Xeon).", "r²SCAN+rVV10+SOC single point with band energies (11 atoms, 63 k-points, bands at 13 k-points): 23 s on 16 vCPUs (Intel Xeon).", "Together these used 2.1 vCPU-hours."]}}